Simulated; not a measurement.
{"formula": "Cs3Ge2I4Cl3", "space_group": "Imm2", "property": "orbital make-up of the electronic states", "method": {"name": "r²SCAN+rVV10, with Löwdin's projections of the states", "program": "our DFT code", "known_error": "In our tests on 61 crystals, our DFT code and VASP agreed within 0.05 eV on a centre and 1 point on a share nine times in ten, but another choice of orbitals often changes a share by 10 to 60% of itself, and typically moves a centre by 0.1 eV, or by 0.3 for an early metal's d and 0.7 for a metal's p."}, "notes": ["Our DFT code projects the states on free atoms' orbitals, made orthogonal by Löwdin's method, and our own script averages over energy, so counts and shares are approximate.", "A shell's centre is the mean energy of the middle 80% of its filled states, over all its element's atoms, and its marks are the means around their 10% and 90% points. Its count includes its share of the bonds, so a formally empty shell has one too.", "Energies are from the valence-band top, and states are counted down to −17 eV. A shell may have gaps between its marks, so its centre is a mean and needn't be a level. Weight in a distant band can pull a mark far out, and the centre too.", "The shares of the highest filled and the lowest empty state are means over any states that are degenerate with them. Those within 0.3 eV can differ, since a flatter band nearby can outweigh that state.", "The rest of the states lies in shells that aren't named, such as most elements' outer s, or in no orbital, as between the atoms. Most metals' empty p shells aren't projected on, so their neighbours' counts and shares take in part of that weight.", "The empty d shell of Cs isn't projected on, so the other atoms' shares take in part of that weight.", "These states are calculated without spin–orbit coupling, which would split Cs 5p and I 5p."], "caution": "The crystal's structure or ground state is in some doubt; see the notes after the results.", "values": {"filled_shells": {"Cs 5p": {"electrons_per_atom": 6.0, "centre_eV": -8.33, "lower_mark_eV": -8.5, "upper_mark_eV": -8.2}, "Ge 4s": {"electrons_per_atom": 1.9, "centre_eV": -7.08, "lower_mark_eV": -10.6, "upper_mark_eV": -1.2}, "Ge 4p": {"electrons_per_atom": 1.7, "centre_eV": null, "lower_mark_eV": null, "upper_mark_eV": -2.1}, "I 5p": {"electrons_per_atom": 5.4, "centre_eV": -2.29, "lower_mark_eV": -4.2, "upper_mark_eV": -1.6}, "Cl 3p": {"electrons_per_atom": 5.5, "centre_eV": -3.26, "lower_mark_eV": -5.2, "upper_mark_eV": -2.1}}, "shares_within_0.3_eV_of_the_valence_band_top_percent": {"I 5p": 38, "Ge 4s": 29, "Cl 3p": 19, "Ge 4p": 10, "the rest": 3}, "shares_within_0.3_eV_of_the_conduction_band_bottom_percent": {"Ge 4p": 75, "I 5p": 8, "Ge 4s": 2, "Cl 3p": 1, "the rest": 14}, "shares_of_the_highest_filled_state_percent": {"I 5p": 41, "Ge 4s": 33, "Cl 3p": 21, "Ge 4p": 3, "the rest": 2}, "shares_of_the_lowest_empty_state_percent": {"Ge 4p": 80, "I 5p": 4, "the rest": 15}}, "structure": {"cell": {"a": 5.314, "b": 29.639, "c": 5.853}, "sites": [["Cs", "2a", 0, 0, 0], ["Cs", "4d", 0, 0.1791, 0.0632], ["Ge", "4d", 0, 0.4097, 0.0595], ["I", "4d", 0, 0.3079, 0.0644], ["I", "4d", 0, 0.4112, 0.5763], ["Cl", "2b", 0, 0.5, 0.0686], ["Cl", "4d", 0, 0.0902, 0.5685]], "relaxed_in": "r²SCAN+rVV10", "starting_structure": "a calculated one from the Alexandria database"}, "ground_state": {"method": "r²SCAN+rVV10", "program": "our DFT code", "energy_above_hull_meV_per_atom": 44, "magnetic_order": "none"}, "notes_on_the_results": {"notes": ["Part of Ge 4p lies far down, among the s bands, which pull its lower mark down to −14.0 eV, and can pull its centre too, which comes out at −5.13 eV, so neither is given as a value.", "The highest energy at which Cs 5p holds most of the states is −8.12 eV, with no empty range between that and the next filled states.", "The remaining notes are on the crystal's structure and ground state.", "At its size, the gap in r²SCAN+rVV10 is typically 20 to 40% too narrow, by our tests, and can be under half the real one."]}, "run_times": {"this_property": ["Our DFT code, r²SCAN+rVV10 single point with density of states (12 atoms, 5×5×5 k-mesh, 11×11×11 k-mesh for the density of states): 3.4 min on 16 vCPUs (Intel Xeon)."]}}